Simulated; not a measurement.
{"formula": "MgMnSiO4", "space_group": "Pnma", "property": "infrared spectrum", "method": {"name": "r²SCAN+U (U = 1.7 eV on Mn), from the harmonic vibrations at Γ and the Born charges, with those charges from Berry phases, and with the electronic permittivity in HSE06", "program": "dft", "known_error": "In our tests of r²SCAN on 200 measured infrared and Raman lines of 41 crystals, half of the frequencies were within 1.6% and nine in ten within 7%, soft ones worst, but no intensity was compared with a measurement; none of those tests was on a magnet."}, "notes": ["In our tests HSE06's electronic permittivity was 5% below the measured one in MnO, and 7 to 25% below PBEsol+U's in four oxides.", "By symmetry, the optical modes are 11Ag + 7B1g + 11B2g + 7B3g, seen in Raman spectra alone; 13B1u + 9B2u + 13B3u, seen in infrared spectra alone; and 10Au, seen in neither.", "Only a few kinds of bond are examined in naming a mode's motion, so it may also stretch others.", "The lines are at their harmonic, transverse frequencies. Stability away from Γ wasn't calculated. Intensities are areas, averaged over directions and for a mole of the formula as it's written. A relative one has the largest as 100, and is null where symmetry forbids the line. Brackets give the direction of the field that is absorbed. Only the main shares of the kinetic energy are given.", "The remaining notes are on the crystal's structure and ground state.", "In our tests on oxides of divalent Mn or Ni, the gap in r²SCAN with a U was mostly too narrow, by up to 1.8 eV.", "r²SCAN+U can choose the wrong magnetic order, or give one to a crystal that really has none."], "structure": {"cell": {"a": 10.541, "b": 6.136, "c": 4.787}, "sites": [["Mg", "4a", 0, 0, 0], ["Mn", "4c", 0.221, 0.25, 0.4852], ["Si", "4c", 0.4108, 0.25, 0.9212], ["O", "4c", 0.0515, 0.25, 0.7338], ["O", "4c", 0.4159, 0.25, 0.2585], ["O", "8d", 0.1567, 0.537, 0.2766]], "relaxed_in": "r²SCAN+U (U = 1.7 eV on Mn)", "starting_structure": "a calculated one from the Materials Project"}, "values": {"infrared_active_lines": 35, "strongest_line_cm-1": 865, "its_intensity_km_per_mol": 741, "total_intensity_km_per_mol": 4311, "highest_polar_longitudinal_frequency_cm-1": 1055, "lines": [{"frequency_cm-1": 77, "symmetry": "Au", "relative_intensity": null, "raman_active": false, "kinetic_energy": "O 38%, Mn 21%, Mg 21%", "motion": "shifts SiO₄ groups"}, {"frequency_cm-1": 117, "symmetry": "B3u (∥ a)", "relative_intensity": 1, "raman_active": false, "kinetic_energy": "O 45%, Mg 27%, Si 21%", "motion": "shifts SiO₄ groups"}, {"frequency_cm-1": 127, "symmetry": "B3g", "relative_intensity": null, "raman_active": true, "kinetic_energy": "Mn 78%, O 16%"}, {"frequency_cm-1": 130, "symmetry": "Ag", "relative_intensity": null, "raman_active": true, "kinetic_energy": "Mn 83%"}, {"frequency_cm-1": 151, "symmetry": "B2g", "relative_intensity": null, "raman_active": true, "kinetic_energy": "Mn 81%"}, {"frequency_cm-1": 152, "symmetry": "B1g", "relative_intensity": null, "raman_active": true, "kinetic_energy": "Mn 60%, O 29%", "motion": "stretches Mn–O"}, {"frequency_cm-1": 164, "symmetry": "Ag", "relative_intensity": null, "raman_active": true, "kinetic_energy": "Mn 73%, O 15%"}, {"frequency_cm-1": 167, "symmetry": "B1u (∥ c)", "relative_intensity": 3, "raman_active": false, "kinetic_energy": "Mn 42%, O 27%, Si 16%"}, {"frequency_cm-1": 172, "symmetry": "B3u (∥ a)", "relative_intensity": 0, "raman_active": false, "kinetic_energy": "Mn 89%"}, {"frequency_cm-1": 178, "symmetry": "Au", "relative_intensity": null, "raman_active": false, "kinetic_energy": "Mg 39%, O 32%, Mn 22%"}, {"frequency_cm-1": 182, "symmetry": "B2u (∥ b)", "relative_intensity": 5, "raman_active": false, "kinetic_energy": "Mn 44%, Mg 35%, O 20%"}, {"frequency_cm-1": 188, "symmetry": "B1u (∥ c)", "relative_intensity": 0, "raman_active": false, "kinetic_energy": "Mn 81%"}, {"frequency_cm-1": 203, "symmetry": "B2g", "relative_intensity": null, "raman_active": true, "kinetic_energy": "Mn 52%, O 34%"}, {"frequency_cm-1": 206, "symmetry": "Au", "relative_intensity": null, "raman_active": false, "kinetic_energy": "Mg 37%, Mn 33%, O 29%"}, {"frequency_cm-1": 208, "symmetry": "B1u (∥ c)", "relative_intensity": 5, "raman_active": false, "kinetic_energy": "Mn 35%, Mg 29%, O 27%"}, {"frequency_cm-1": 214, "symmetry": "B2u (∥ b)", "relative_intensity": 9, "raman_active": false, "kinetic_energy": "Mg 41%, O 31%, Mn 19%"}, {"frequency_cm-1": 220, "symmetry": "B3g", "relative_intensity": null, "raman_active": true, "kinetic_energy": "O 92%", "motion": "turns SiO₄ groups"}, {"frequency_cm-1": 246, "symmetry": "B3u (∥ a)", "relative_intensity": 49, "raman_active": false, "kinetic_energy": "Mn 56%, O 35%", "motion": "stretches Mn–O"}, {"frequency_cm-1": 248, "symmetry": "B1g", "relative_intensity": null, "raman_active": true, "kinetic_energy": "O 76%, Mn 24%", "motion": "turns SiO₄ groups"}, {"frequency_cm-1": 250, "symmetry": "Ag", "relative_intensity": null, "raman_active": true, "kinetic_energy": "O 51%, Si 30%, Mn 19%", "motion": "shifts SiO₄ groups"}, {"frequency_cm-1": 258, "symmetry": "B2u (∥ b)", "relative_intensity": 7, "raman_active": false, "kinetic_energy": "Mg 89%", "motion": "stretches Mg–O"}, {"frequency_cm-1": 259, "symmetry": "Au", "relative_intensity": null, "raman_active": false, "kinetic_energy": "Mg 72%, O 20%", "motion": "stretches Mg–O"}, {"frequency_cm-1": 263, "symmetry": "Ag", "relative_intensity": null, "raman_active": true, "kinetic_energy": "O 57%, Si 22%, Mn 21%", "motion": "shifts SiO₄ groups"}, {"frequency_cm-1": 277, "symmetry": "B2g", "relative_intensity": null, "raman_active": true, "kinetic_energy": "O 50%, Si 27%, Mn 23%", "motion": "shifts SiO₄ groups"}, {"frequency_cm-1": 284, "symmetry": "B3g", "relative_intensity": null, "raman_active": true, "kinetic_energy": "O 54%, Si 36%", "motion": "shifts SiO₄ groups"}, {"frequency_cm-1": 286, "symmetry": "B2u (∥ b)", "relative_intensity": 2, "raman_active": false, "kinetic_energy": "O 70%, Mg 29%", "motion": "turns SiO₄ groups"}, {"frequency_cm-1": 286, "symmetry": "B1g", "relative_intensity": null, "raman_active": true, "kinetic_energy": "O 64%, Si 32%", "motion": "shifts SiO₄ groups"}, {"frequency_cm-1": 289, "symmetry": "B2g", "relative_intensity": null, "raman_active": true, "kinetic_energy": "O 37%, Mn 37%, Si 26%", "motion": "shifts SiO₄ groups"}, {"frequency_cm-1": 290, "symmetry": "B3u (∥ a)", "relative_intensity": 3, "raman_active": false, "kinetic_energy": "Mg 76%", "motion": "stretches Mg–O"}, {"frequency_cm-1": 298, "symmetry": "Ag", "relative_intensity": null, "raman_active": true, "kinetic_energy": "O 97%", "motion": "turns SiO₄ groups"}, {"frequency_cm-1": 300, "symmetry": "B1u (∥ c)", "relative_intensity": 1, "raman_active": false, "kinetic_energy": "Mg 52%, Si 28%, O 19%"}, {"frequency_cm-1": 303, "symmetry": "Au", "relative_intensity": null, "raman_active": false, "kinetic_energy": "O 50%, Mg 39%", "motion": "stretches Mg–O"}, {"frequency_cm-1": 314, "symmetry": "B2g", "relative_intensity": null, "raman_active": true, "kinetic_energy": "O 98%", "motion": "turns SiO₄ groups"}, {"frequency_cm-1": 327, "symmetry": "B1g", "relative_intensity": null, "raman_active": true, "kinetic_energy": "O 90%", "motion": "turns SiO₄ groups"}, {"frequency_cm-1": 338, "symmetry": "B3g", "relative_intensity": null, "raman_active": true, "kinetic_energy": "O 97%", "motion": "turns SiO₄ groups"}, {"frequency_cm-1": 343, "symmetry": "B1u (∥ c)", "relative_intensity": 10, "raman_active": false, "kinetic_energy": "O 77%, Mg 21%", "motion": "turns SiO₄ groups"}, {"frequency_cm-1": 347, "symmetry": "Au", "relative_intensity": null, "raman_active": false, "kinetic_energy": "O 89%", "motion": "turns SiO₄ groups"}, {"frequency_cm-1": 363, "symmetry": "B3u (∥ a)", "relative_intensity": 1, "raman_active": false, "kinetic_energy": "O 93%", "motion": "turns SiO₄ groups"}, {"frequency_cm-1": 372, "symmetry": "B3u (∥ a)", "relative_intensity": 1, "raman_active": false, "kinetic_energy": "Mg 78%, O 19%", "motion": "stretches Mg–O"}, {"frequency_cm-1": 373, "symmetry": "B1u (∥ c)", "relative_intensity": 46, "raman_active": false, "kinetic_energy": "Mg 52%, O 44%"}, {"frequency_cm-1": 374, "symmetry": "B2u (∥ b)", "relative_intensity": 5, "raman_active": false, "kinetic_energy": "O 94%", "motion": "turns SiO₄ groups"}, {"frequency_cm-1": 398, "symmetry": "Ag", "relative_intensity": null, "raman_active": true, "kinetic_energy": "O 95%", "motion": "bends SiO₄ groups"}, {"frequency_cm-1": 398, "symmetry": "B1g", "relative_intensity": null, "raman_active": true, "kinetic_energy": "O 100%", "motion": "bends SiO₄ groups"}, {"frequency_cm-1": 403, "symmetry": "B2g", "relative_intensity": null, "raman_active": true, "kinetic_energy": "O 96%", "motion": "bends SiO₄ groups"}, {"frequency_cm-1": 408, "symmetry": "B2u (∥ b)", "relative_intensity": 44, "raman_active": false, "kinetic_energy": "Mg 63%, O 35%", "motion": "stretches Mg–O"}, {"frequency_cm-1": 410, "symmetry": "Au", "relative_intensity": null, "raman_active": false, "kinetic_energy": "Mg 58%, O 40%", "motion": "stretches Mg–O"}, {"frequency_cm-1": 416, "symmetry": "B3g", "relative_intensity": null, "raman_active": true, "kinetic_energy": "O 98%", "motion": "bends SiO₄ groups"}, {"frequency_cm-1": 439, "symmetry": "B3u (∥ a)", "relative_intensity": 16, "raman_active": false, "kinetic_energy": "O 52%, Mg 47%", "motion": "stretches Mg–O"}, {"frequency_cm-1": 444, "symmetry": "B1u (∥ c)", "relative_intensity": 5, "raman_active": false, "kinetic_energy": "O 66%, Mg 21%", "motion": "bends SiO₄ groups"}, {"frequency_cm-1": 454, "symmetry": "Au", "relative_intensity": null, "raman_active": false, "kinetic_energy": "O 67%, Mg 24%", "motion": "bends SiO₄ groups"}, {"frequency_cm-1": 456, "symmetry": "B2u (∥ b)", "relative_intensity": 2, "raman_active": false, "kinetic_energy": "O 70%, Mg 19%", "motion": "bends SiO₄ groups"}, {"frequency_cm-1": 488, "symmetry": "B1u (∥ c)", "relative_intensity": 21, "raman_active": false, "kinetic_energy": "Mg 66%, O 34%", "motion": "stretches Mg–O"}, {"frequency_cm-1": 493, "symmetry": "B3u (∥ a)", "relative_intensity": 10, "raman_active": false, "kinetic_energy": "O 57%, Mg 31%", "motion": "bends SiO₄ groups"}, {"frequency_cm-1": 504, "symmetry": "B2u (∥ b)", "relative_intensity": 23, "raman_active": false, "kinetic_energy": "O 80%, Si 15%", "motion": "bends SiO₄ groups"}, {"frequency_cm-1": 507, "symmetry": "B3u (∥ a)", "relative_intensity": 11, "raman_active": false, "kinetic_energy": "O 72%", "motion": "bends SiO₄ groups"}, {"frequency_cm-1": 508, "symmetry": "Au", "relative_intensity": null, "raman_active": false, "kinetic_energy": "O 79%, Si 16%", "motion": "bends SiO₄ groups"}, {"frequency_cm-1": 511, "symmetry": "B1u (∥ c)", "relative_intensity": 2, "raman_active": false, "kinetic_energy": "O 85%", "motion": "bends SiO₄ groups"}, {"frequency_cm-1": 515, "symmetry": "Ag", "relative_intensity": null, "raman_active": true, "kinetic_energy": "O 83%, Si 17%", "motion": "bends SiO₄ groups"}, {"frequency_cm-1": 545, "symmetry": "B2g", "relative_intensity": null, "raman_active": true, "kinetic_energy": "O 86%", "motion": "bends SiO₄ groups"}, {"frequency_cm-1": 570, "symmetry": "B3g", "relative_intensity": null, "raman_active": true, "kinetic_energy": "O 87%", "motion": "bends SiO₄ groups"}, {"frequency_cm-1": 573, "symmetry": "B1g", "relative_intensity": null, "raman_active": true, "kinetic_energy": "O 87%", "motion": "bends SiO₄ groups"}, {"frequency_cm-1": 585, "symmetry": "B1u (∥ c)", "relative_intensity": 15, "raman_active": false, "kinetic_energy": "O 67%, Si 27%", "motion": "bends SiO₄ groups"}, {"frequency_cm-1": 590, "symmetry": "Ag", "relative_intensity": null, "raman_active": true, "kinetic_energy": "O 76%, Si 24%", "motion": "bends SiO₄ groups"}, {"frequency_cm-1": 594, "symmetry": "B3u (∥ a)", "relative_intensity": 0, "raman_active": false, "kinetic_energy": "O 67%, Si 25%", "motion": "bends SiO₄ groups"}, {"frequency_cm-1": 604, "symmetry": "B2g", "relative_intensity": null, "raman_active": true, "kinetic_energy": "O 76%, Si 23%", "motion": "bends SiO₄ groups"}, {"frequency_cm-1": 812, "symmetry": "Ag", "relative_intensity": null, "raman_active": true, "kinetic_energy": "O 75%, Si 25%", "motion": "stretches Si–O"}, {"frequency_cm-1": 822, "symmetry": "B3u (∥ a)", "relative_intensity": 20, "raman_active": false, "kinetic_energy": "O 90%", "motion": "stretches Si–O"}, {"frequency_cm-1": 823, "symmetry": "B2g", "relative_intensity": null, "raman_active": true, "kinetic_energy": "O 74%, Si 26%", "motion": "stretches Si–O"}, {"frequency_cm-1": 826, "symmetry": "B1u (∥ c)", "relative_intensity": 0, "raman_active": false, "kinetic_energy": "O 99%", "motion": "stretches Si–O symmetrically"}, {"frequency_cm-1": 844, "symmetry": "Ag", "relative_intensity": null, "raman_active": true, "kinetic_energy": "O 82%, Si 17%", "motion": "stretches Si–O"}, {"frequency_cm-1": 848, "symmetry": "B2g", "relative_intensity": null, "raman_active": true, "kinetic_energy": "O 82%, Si 17%", "motion": "stretches Si–O"}, {"frequency_cm-1": 861, "symmetry": "B3u (∥ a)", "relative_intensity": 69, "raman_active": false, "kinetic_energy": "O 67%, Si 31%", "motion": "stretches Si–O antisymmetrically"}, {"frequency_cm-1": 865, "symmetry": "B2u (∥ b)", "relative_intensity": 100, "raman_active": false, "kinetic_energy": "O 58%, Si 42%", "motion": "stretches Si–O antisymmetrically"}, {"frequency_cm-1": 872, "symmetry": "B3g", "relative_intensity": null, "raman_active": true, "kinetic_energy": "O 55%, Si 45%", "motion": "stretches Si–O antisymmetrically"}, {"frequency_cm-1": 888, "symmetry": "Au", "relative_intensity": null, "raman_active": false, "kinetic_energy": "O 56%, Si 43%", "motion": "stretches Si–O antisymmetrically"}, {"frequency_cm-1": 897, "symmetry": "B1g", "relative_intensity": null, "raman_active": true, "kinetic_energy": "O 54%, Si 46%", "motion": "stretches Si–O antisymmetrically"}, {"frequency_cm-1": 946, "symmetry": "B1u (∥ c)", "relative_intensity": 15, "raman_active": false, "kinetic_energy": "O 56%, Si 41%", "motion": "stretches Si–O antisymmetrically"}, {"frequency_cm-1": 960, "symmetry": "Ag", "relative_intensity": null, "raman_active": true, "kinetic_energy": "O 56%, Si 44%", "motion": "stretches Si–O antisymmetrically"}, {"frequency_cm-1": 968, "symmetry": "B1u (∥ c)", "relative_intensity": 74, "raman_active": false, "kinetic_energy": "O 55%, Si 45%", "motion": "stretches Si–O antisymmetrically"}, {"frequency_cm-1": 968, "symmetry": "B2g", "relative_intensity": null, "raman_active": true, "kinetic_energy": "O 56%, Si 44%", "motion": "stretches Si–O antisymmetrically"}, {"frequency_cm-1": 975, "symmetry": "B3u (∥ a)", "relative_intensity": 1, "raman_active": false, "kinetic_energy": "O 54%, Si 46%", "motion": "stretches Si–O antisymmetrically"}]}, "ground_state": {"method": "r²SCAN+U", "program": "dft", "energy_above_hull_meV_per_atom": 0, "magnetic_order": "antiferromagnetic"}, "notes_on_the_results": {"notes": ["The Born charges, as means over directions and each element's atoms, are 2.04 for Mg, 2.38 for Mn, 2.96 for Si and −1.84 for O. A line's dipole needn't follow from the mean Born charges, since their principal values run from −2.44 to −1.46 for O."]}, "run_times": {"this_property": ["r²SCAN+U finite-difference Γ-point phonons with their ground state (28 atoms, 36 k-points, spin-polarised): 6.0 min on 16 vCPUs (AMD EPYC).", "r²SCAN+U single point with Berry-phase polarisation, 26 runs (28 atoms, 60 k-points, spin-polarised): 12 to 41 s each on 16 vCPUs, summing to 10 min.", "HSE06 single point (28 atoms, 8 k-points, spin-polarised): 32 s on 16 vCPUs (AMD EPYC).", "HSE06 DFPT permittivity and Born charges with their ground state (28 atoms, 8 k-points, further k-points of its own for the field's response, spin-polarised): 13 min on 16 vCPUs (Intel Xeon).", "Together these used 7.9 vCPU-hours."]}}